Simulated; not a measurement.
{"formula": "Bi2MgTiO6", "space_group": "P1", "property": "electric field gradients and quadrupole couplings", "method": {"name": "r²SCAN", "program": "dft", "known_error": "In our tests on 74 crystals, 83 quadrupole couplings of various elements lay typically 10% from the measured ones, and within 25% four times in five, though small ones can be far off."}, "notes": ["The gradients are for atoms at rest. Vzz is the tensor's principal value of largest size. A coupling is the size of eQVzz/h, for the isotope's tabulated quadrupole moment Q (Stone, IAEA, INDC(NDS)-0833, 2021, and for Bi arXiv:2503.19488). A site's number counts its element's sites in the structure's order. The gradients are calculated with harder PAW data than usual, which can change the gradients at elements other than Bi by about a tenth.", "Spin–orbit coupling is left out, which can move the gradients at and beside Bi. In our tests it moved some heavy elements' by next to nothing, and Bi's in Bi₂Se₃ by over half.", "The remaining notes are on the crystal's structure and ground state.", "With spin–orbit coupling a gap in r²SCAN is usually too narrow, so it needn't be nearer the real one than the gap without."], "caution": "Some of these results are doubtful; see the notes after them.", "structure": {"cell": {"a": 5.42, "b": 5.426, "c": 5.935, "alpha": 62.75, "beta": 64.53, "gamma": 88.65}, "sites": [["Bi", "1a", 0, 0, 0], ["Bi", "1a", 0.4697, 0.5579, -0.0047], ["Mg", "1a", 0.3232, 0.8434, 0.4232], ["Ti", "1a", 0.8179, 0.3208, 0.409], ["O", "1a", 0.1292, 0.644, 0.3057], ["O", "1a", 0.144, 0.1694, 0.2811], ["O", "1a", 0.1557, 0.6868, 0.8373], ["O", "1a", 0.6428, 0.646, 0.3012], ["O", "1a", 0.6451, 0.1497, 0.2929], ["O", "1a", 0.6525, 0.1139, 0.7907]], "relaxed_in": "r²SCAN", "starting_structure": "a calculated one from the Alexandria database"}, "values": {"sites": {"Bi1": {"Vzz_1e21_V_per_m2": -46.5, "asymmetry": 0.7, "Vzz_axis": "at 22° to its shortest bond (to O)", "isotope": "209Bi", "quadrupole_coupling_size_MHz": 475, "highest_NQR_line_MHz": 75.9}, "Bi2": {"Vzz_1e21_V_per_m2": -54.7, "asymmetry": 0.22, "Vzz_axis": "at 48° to its shortest bond (to O)", "isotope": "209Bi", "quadrupole_coupling_size_MHz": 559, "highest_NQR_line_MHz": 92.7}, "Mg": {"Vzz_1e21_V_per_m2": 0.71, "asymmetry": 0.81, "isotope": "25Mg", "quadrupole_coupling_size_MHz": 3.42, "highest_NQR_line_MHz": 0.932}, "Ti": {"Vzz_1e21_V_per_m2": 3.13, "asymmetry": 0.26, "isotope": "49Ti", "quadrupole_coupling_size_MHz": 18.7, "highest_NQR_line_MHz": 3.97}, "O1": {"Vzz_1e21_V_per_m2": 3.51, "asymmetry": 0.95, "isotope": "17O", "quadrupole_coupling_size_MHz": 2.17, "highest_NQR_line_MHz": 0.579}, "O2": {"Vzz_1e21_V_per_m2": 3.35, "asymmetry": 0.46, "isotope": "17O", "quadrupole_coupling_size_MHz": 2.07, "highest_NQR_line_MHz": 0.599}, "O3": {"Vzz_1e21_V_per_m2": -4.56, "asymmetry": 0.96, "isotope": "17O", "quadrupole_coupling_size_MHz": 2.82, "highest_NQR_line_MHz": 0.751}, "O4": {"Vzz_1e21_V_per_m2": 4.18, "asymmetry": 0.24, "isotope": "17O", "quadrupole_coupling_size_MHz": 2.59, "highest_NQR_line_MHz": 0.767}, "O5": {"Vzz_1e21_V_per_m2": 2.04, "asymmetry": 0.49, "isotope": "17O", "quadrupole_coupling_size_MHz": 1.26, "highest_NQR_line_MHz": 0.363}, "O6": {"Vzz_1e21_V_per_m2": -1.74, "asymmetry": 0.7, "isotope": "17O", "quadrupole_coupling_size_MHz": 1.08, "highest_NQR_line_MHz": 0.3}}}, "ground_state": {"method": "r²SCAN", "program": "dft", "energy_above_hull_meV_per_atom": 25, "magnetic_order": "none"}, "notes_on_the_results": {"notes": ["By Löwdin's projections, Bi1's p orbital along the axis of Vzz holds 0.64 electrons, and the two across it 0.52 each on average; Bi2's p orbital along the axis of Vzz holds 0.66 electrons, and the two across it 0.52 each on average. These counts move charge from anions to cations, so they compare only between sites with like neighbours, and to about 0.03 electron. In our tests an imbalance of under 0.2 electron followed the gradient poorly.", "Where the asymmetry is near 1, Vzz's sign and axis say little.", "The remaining notes are on the crystal's structure and ground state.", "Another structure of this formula, one from the Materials Project in space group R3, lies 11 meV per atom below the crystal.", "Without spin–orbit coupling, a wide gap in r²SCAN of an oxide of Bi is typically within about 10% of the measured edge of absorption."]}, "run_times": {"this_property": ["r²SCAN single point with electric field gradients (10 atoms, 294 k-points, 800 eV cutoff): 28 s on 16 vCPUs (AMD EPYC).", "r²SCAN single point (10 atoms, 294 k-points): 16 s on 16 vCPUs (AMD EPYC).", "Together these used 12 vCPU-minutes."]}}